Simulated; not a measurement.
{"material": "amorphous SiO₂/largely crystalline HfO₂ with an oxide layer of 50% La and 50% Zr", "family": "dipole layers between amorphous silica and largely crystalline hafnia", "design": {"dopant": "Zr", "codopant": "La", "share": 50}, "added_cations_1e14_per_cm2": {"La": 3.63, "Zr": 3.63}, "method": "Learned potentials made this structure. NEP89 quenched the two films, and PET-MAD relaxed them, and then, with every mass set to 25 u, melted the middle of the stack at 5000 K, held it at 3200 K for 4.5 ps, cooled it to 1400 K in 9 ps and then to 100 K, and relaxed it. r²SCAN at 500 eV (PAW, Γ point, dipole correction) then relaxed it for up to 12 steps, towards 0.12 eV/Å. Atoms tagged 0 stayed where the potentials put them, and those tagged 2 moved as one body. The undoped stacks' and crystalline oxides' values were calculated beforehand in the DFT code, with the same PAW files. A threshold shift is the vacuum step of a blank, which is the same stack with a layer of HfO₂, less this stack's.", "check_against_measurements": "This method missed its check: for six elements, differences between mean shifts were 0.32 V off, where 0.25 was allowed and predicting no change gives 0.44. That supports a large change's direction, and not its size. The other quantities are unchecked. No measured shift was compared for Zr.", "limits": "There is no silicon channel, gate metal or fixed charge, and the layer was put at the interface by hand. The potentials have no explicit long-range electrostatics. PET-MAD's energies favour large dipoles more than r²SCAN's do, so it probably exaggerates differences between layers. The slab's free faces can set its gap. The melt's height is fixed by an assumed volume for each oxide, which the added thickness mostly repeats.", "note": "This is one small glass. Its step scatters from glass to glass by 0.6 to 1.2 V, depending on the layer, so only the mean of many is a prediction. A state's shares are as the DFT code divides it among the atoms, and another division would give other shares.", "zero_of_the_shifts": "The blank only adds HfO₂ to HfO₂, which should shift nothing, yet its vacuum step lies 0.26 ± 0.05 V from that of the stack with no layer, for an unknown cause. So the zero of these shifts is unsure by about that much, and those from the blank were mostly more negative than the measured ones.", "threshold_shift_of_all_cells_V": {"mean": -0.437, "standard_error": 0.067, "cells": 128, "mean_from_the_stack_with_no_layer": -0.173}, "r2SCAN": {"vacuum_step_hafnia_less_silica_eV": -0.938, "slab_gap_eV": 3.808, "highest_filled_state_shares": {"O": 0.92, "Si": 0.0, "Hf": 0.03, "Zr": 0.0, "La": 0.04}, "lowest_empty_state_shares": {"O": 0.54, "Si": 0.42, "Hf": 0.03, "Zr": 0.0, "La": 0.01}, "threshold_shift_V": -1.006, "largest_force_left_eV_per_angstrom": 0.11, "dopants": {"La": {"effective_coordination_number": 4.26, "oxygen_bond_angstrom": 2.346, "share_of_its_oxygens_on_Si": 0.72, "share_of_its_oxygens_on_Hf": 0.33}, "Zr": {"effective_coordination_number": 5.78, "oxygen_bond_angstrom": 2.112, "share_of_its_oxygens_on_Si": 0.3, "share_of_its_oxygens_on_Hf": 0.7}}, "Si_O_Si_bridges": 38, "oxygens_on_one_Si": 19, "O_O_bonds": 0}, "structure_from_the_learned_potentials": {"cell_angstrom": [10.5, 10.5, 30.0], "elements": "O O O O O Si Si O Si Si Si Si O O O O O O Si O O O Si O Si Si O Si Si O O O O O O Si O O O O Si O O O O Si Si Si O O O Si Si Si O O O O O O O Si O O O Si O O Si Si O O Hf Hf O Hf Hf O Hf O O O O O Hf O O O O Hf O O Hf Hf Hf Hf Hf O Hf O O Hf Hf O O O O O O O O Hf O O Hf O Hf O O O O O Hf O O Hf O O O O O Hf O O O O Hf O Hf O O O Hf O O O O O O O Zr Zr O La La O Zr O O O La O O Zr La O", "tags": "1110001010101101001111000100110001011100111010110101001111011100011100002121211222111211111221211111222121112222222222212111111221222111211212221111111111111111111111", "positions_angstrom": [[7.118, 0.747, 9.539], [1.973, 6.361, 10.793], [9.379, 7.818, 14.562], [3.056, 2.138, 5.522], [9.836, 2.84, 7.815], [6.588, 8.017, 8.772], [0.323, 8.398, 14.08], [6.633, 6.939, 7.567], [3.34, 6.94, 10.176], [5.746, 5.693, 7.079], [5.95, 6.117, 11.103], [9.728, 3.36, 6.26], [9.093, 10.006, 10.749], [4.922, 1.065, 17.276], [7.892, 8.933, 8.617], [2.26, 10.435, 11.229], [4.562, 0.267, 6.689], [6.863, 2.815, 7.755], [6.918, 1.717, 13.51], [2.475, 9.272, 16.869], [4.421, 5.857, 10.836], [3.798, 8.348, 10.788], [1.737, 2.535, 6.356], [1.404, 1.349, 7.432], [3.181, 6.99, 6.935], [0.395, 6.219, 10.254], [0.522, 5.616, 8.764], [4.098, 9.515, 7.556], [9.553, 8.562, 11.372], [6.798, 5.519, 12.235], [2.936, 9.624, 8.708], [5.341, 8.984, 8.445], [10.031, 4.957, 6.386], [1.673, 3.508, 17.861], [1.696, 6.51, 6.534], [1.981, 10.304, 15.706], [0.637, 9.734, 14.976], [1.397, 7.247, 13.951], [3.284, 7.019, 8.57], [5.412, 4.876, 8.441], [3.373, 9.87, 10.287], [0.441, 1.747, 9.924], [10.25, 5.412, 11.453], [1.871, 3.975, 7.124], [3.38, 3.845, 13.029], [6.883, 3.196, 6.16], [9.508, 3.328, 14.127], [4.429, 3.644, 14.207], [3.531, 8.483, 6.433], [9.431, 4.956, 14.054], [0.426, 2.668, 5.4], [5.474, 6.313, 15.405], [5.512, 3.273, 8.555], [0.095, 1.511, 8.387], [10.295, 7.741, 10.187], [6.538, 7.243, 10.176], [0.367, 2.951, 13.336], [0.05, 9.073, 12.566], [6.562, 4.777, 6.03], [4.682, 0.322, 10.38], [6.56, 1.239, 12.003], [8.381, 10.303, 9.296], [9.449, 0.382, 8.29], [4.343, 6.039, 6.355], [8.344, 2.953, 5.552], [5.962, 1.26, 10.54], [5.583, 2.794, 10.086], [5.215, 5.058, 14.448], [0.892, 5.282, 7.226], [4.426, 1.811, 6.313], [4.299, 2.592, 7.736], [5.72, 2.302, 5.465], [7.346, 1.745, 24.17], [0.118, 2.927, 20.464], [2.093, 0.601, 24.59], [0.333, 7.671, 20.527], [3.846, 1.752, 24.17], [0.586, 1.187, 19.394], [9.182, 0.127, 19.402], [2.09, 5.855, 24.598], [0.343, 3.005, 22.591], [9.093, 8.295, 24.539], [5.646, 6.784, 20.779], [7.639, 9.252, 18.935], [3.968, 2.769, 20.513], [5.598, 0.601, 24.593], [3.07, 0.178, 14.62], [7.214, 6.692, 18.823], [3.178, 1.363, 19.266], [7.319, 2.681, 20.406], [7.202, 4.081, 18.925], [0.341, 5.53, 22.783], [3.841, 7.005, 24.167], [2.009, 10.178, 18.996], [9.094, 9.663, 23.061], [5.688, 5.413, 19.185], [7.353, 7.974, 20.503], [5.554, 4.131, 20.922], [8.912, 5.365, 18.952], [9.006, 6.791, 20.564], [9.091, 5.853, 24.6], [0.342, 1.748, 24.17], [5.595, 9.666, 23.064], [4.108, 3.894, 18.757], [5.593, 5.857, 24.597], [2.183, 6.828, 20.654], [9.06, 1.607, 20.842], [2.064, 3.81, 20.764], [7.346, 0.28, 22.772], [5.593, 3.043, 24.544], [9.094, 3.04, 24.553], [2.092, 9.669, 23.061], [2.09, 8.296, 24.533], [0.342, 8.256, 22.58], [7.344, 7.002, 24.17], [0.342, 0.283, 22.775], [9.093, 4.412, 23.078], [7.353, 3.003, 22.591], [5.589, 8.297, 24.539], [5.648, 9.371, 20.794], [3.844, 8.257, 22.581], [9.696, 3.378, 18.67], [2.195, 5.284, 18.834], [2.151, 9.464, 20.885], [9.2, 6.233, 17.229], [8.267, 6.444, 13.522], [3.95, 6.508, 19.006], [7.348, 8.252, 22.583], [3.842, 5.529, 22.784], [5.556, 1.574, 20.466], [3.847, 0.283, 22.777], [5.593, 4.417, 23.075], [2.095, 3.042, 24.545], [9.541, 0.422, 17.406], [9.043, 4.161, 20.967], [7.439, 1.21, 18.949], [0.341, 7.004, 24.167], [5.346, 5.986, 16.985], [3.911, 7.913, 20.567], [9.092, 0.596, 24.591], [9.117, 9.307, 21.004], [7.345, 5.529, 22.783], [2.09, 4.416, 23.074], [3.845, 3.005, 22.588], [6.958, 6.872, 14.97], [4.447, 7.573, 15.231], [5.576, 2.486, 14.029], [7.148, 0.43, 14.413], [8.213, 2.686, 13.381], [1.748, 1.12, 16.712], [3.768, 7.619, 17.221], [10.456, 2.161, 17.259], [3.678, 3.301, 15.598], [8.231, 8.098, 16.86], [0.552, 1.022, 11.976], [3.815, 9.082, 18.91], [5.812, 10.447, 18.839], [8.356, 7.758, 12.035], [2.269, 6.35, 17.171], [5.784, 9.021, 17.198], [1.479, 5.12, 13.114], [0.377, 5.795, 19.374], [0.298, 8.98, 18.984], [3.408, 2.469, 17.338], [5.196, 10.173, 15.302], [9.615, 2.871, 15.647]]}, "structure_after_r2SCAN": {"cell_angstrom": [10.5, 10.5, 30.0], "elements": "O O O O O Si Si O Si Si Si Si O O O O O O Si O O O Si O Si Si O Si Si O O O O O O Si O O O O Si O O O O Si Si Si O O O Si Si Si O O O O O O O Si O O O Si O O Si Si O O Hf Hf O Hf Hf O Hf O O O O O Hf O O O O Hf O O Hf Hf Hf Hf Hf O Hf O O Hf Hf O O O O O O O O Hf O O Hf O Hf O O O O O Hf O O Hf O O O O O Hf O O O O Hf O Hf O O O Hf O O O O O O O Zr Zr O La La O Zr O O O La O O Zr La O", "tags": "1110001010101101001111000100110001011100111010110101001111011100011100002121211222111211111221211111222121112222222222212111111221222111211212221111111111111111111111", "positions_angstrom": [[7.145, 0.74, 9.615], [1.944, 6.389, 10.81], [9.068, 7.76, 14.765], [3.056, 2.138, 5.522], [9.836, 2.84, 7.815], [6.588, 8.017, 8.772], [0.023, 8.307, 14.253], [6.633, 6.939, 7.567], [3.307, 6.939, 10.179], [5.746, 5.693, 7.079], [5.894, 6.146, 11.13], [9.728, 3.36, 6.26], [9.066, 9.911, 10.78], [4.612, 0.809, 17.558], [7.892, 8.933, 8.617], [2.23, 10.363, 11.254], [4.562, 0.267, 6.689], [6.863, 2.815, 7.755], [6.639, 1.566, 13.631], [2.148, 9.078, 17.168], [4.387, 5.847, 10.804], [3.803, 8.341, 10.786], [1.737, 2.535, 6.356], [1.404, 1.349, 7.432], [3.181, 6.99, 6.935], [0.389, 6.141, 10.287], [0.522, 5.616, 8.764], [4.098, 9.515, 7.556], [9.45, 8.477, 11.5], [6.613, 5.549, 12.351], [2.936, 9.624, 8.708], [5.341, 8.984, 8.445], [10.031, 4.957, 6.386], [1.364, 3.28, 18.065], [1.696, 6.51, 6.534], [1.716, 10.097, 15.968], [0.381, 9.566, 15.218], [1.027, 7.101, 14.049], [3.284, 7.019, 8.57], [5.412, 4.876, 8.441], [3.361, 9.859, 10.29], [0.428, 1.725, 9.931], [10.293, 5.17, 11.377], [1.871, 3.975, 7.124], [3.044, 3.583, 13.262], [6.883, 3.196, 6.16], [9.242, 3.207, 14.311], [4.138, 3.433, 14.413], [3.531, 8.483, 6.433], [9.149, 4.843, 14.134], [0.426, 2.668, 5.4], [5.151, 6.118, 15.589], [5.512, 3.273, 8.555], [0.095, 1.511, 8.387], [10.216, 7.634, 10.346], [6.533, 7.227, 10.178], [0.06, 2.805, 13.46], [-0.155, 9.062, 12.751], [6.562, 4.777, 6.03], [4.651, 0.335, 10.352], [6.445, 1.225, 12.057], [8.397, 10.285, 9.322], [9.449, 0.382, 8.29], [4.343, 6.039, 6.355], [8.344, 2.953, 5.552], [5.94, 1.254, 10.564], [5.588, 2.783, 10.08], [4.883, 4.882, 14.601], [0.892, 5.282, 7.226], [4.426, 1.811, 6.313], [4.299, 2.592, 7.736], [5.72, 2.302, 5.465], [6.983, 1.356, 24.454], [-0.234, 2.585, 20.753], [1.73, 0.212, 24.874], [-0.018, 7.361, 20.785], [3.482, 1.362, 24.454], [0.253, 0.879, 19.661], [8.836, -0.179, 19.649], [1.727, 5.466, 24.882], [-0.02, 2.616, 22.875], [8.73, 7.905, 24.823], [5.296, 6.441, 21.073], [7.29, 8.941, 19.207], [3.594, 2.46, 20.778], [5.235, 0.212, 24.877], [2.846, -0.067, 14.909], [6.864, 6.372, 19.106], [2.818, 1.072, 19.5], [6.958, 2.342, 20.693], [6.859, 3.757, 19.228], [-0.022, 5.141, 23.067], [3.478, 6.616, 24.451], [1.662, 9.876, 19.282], [8.731, 9.273, 23.345], [5.341, 5.091, 19.482], [7.009, 7.648, 20.78], [5.189, 3.79, 21.203], [8.567, 5.043, 19.23], [8.66, 6.462, 20.841], [8.728, 5.464, 24.884], [-0.021, 1.358, 24.454], [5.232, 9.277, 23.349], [3.764, 3.613, 19.03], [5.23, 5.468, 24.881], [1.847, 6.5, 20.881], [8.707, 1.266, 21.105], [1.697, 3.463, 21.055], [6.983, -0.11, 23.056], [5.23, 2.654, 24.829], [8.731, 2.65, 24.837], [1.729, 9.279, 23.345], [1.727, 7.907, 24.817], [-0.021, 7.867, 22.864], [6.981, 6.613, 24.454], [-0.021, -0.106, 23.059], [8.73, 4.023, 23.362], [6.99, 2.613, 22.875], [5.226, 7.908, 24.823], [5.301, 9.027, 21.083], [3.481, 7.868, 22.865], [9.396, 3.09, 18.943], [1.85, 5.047, 19.04], [1.784, 9.118, 21.154], [8.816, 5.872, 17.475], [8.008, 6.38, 13.726], [3.649, 6.237, 19.232], [6.985, 7.862, 22.867], [3.479, 5.14, 23.068], [5.178, 1.245, 20.72], [3.484, -0.106, 23.061], [5.23, 4.028, 23.359], [1.732, 2.653, 24.829], [9.194, 0.223, 17.657], [8.688, 3.81, 21.246], [7.085, 0.896, 19.23], [-0.022, 6.615, 24.451], [5.042, 5.776, 17.17], [3.572, 7.586, 20.836], [8.729, 0.207, 24.875], [8.767, 8.976, 21.271], [6.982, 5.14, 23.068], [1.727, 4.026, 23.358], [3.482, 2.616, 22.872], [6.637, 6.702, 15.15], [4.116, 7.379, 15.456], [5.279, 2.299, 14.133], [6.816, 0.222, 14.457], [7.905, 2.571, 13.668], [1.435, 0.943, 16.893], [3.487, 7.399, 17.471], [10.134, 1.944, 17.474], [3.489, 3.05, 15.849], [7.886, 7.757, 17.159], [0.518, 0.985, 12.004], [3.486, 8.804, 19.2], [5.449, 10.154, 19.127], [8.286, 7.622, 12.166], [1.934, 6.177, 17.437], [5.439, 8.759, 17.459], [1.235, 4.973, 13.209], [0.03, 5.533, 19.601], [-0.067, 8.684, 19.239], [3.097, 2.217, 17.571], [4.97, 9.975, 15.545], [9.419, 2.779, 15.842]]}, "run_times": ["melt and quench of 2 cells with the learned potential PET-MAD, 64 runs (166 atoms): 2,901 to 5,282 s each on 4 vCPUs (AMD EPYC, Intel Xeon).", "r²SCAN relaxation, 128 runs (166 atoms): 140 to 1,942 s each on 16 vCPUs (AMD EPYC, Intel Xeon).", "HSE06 single point, 4 runs (166 atoms): 425 to 568 s each on 16 vCPUs (AMD EPYC)."]}